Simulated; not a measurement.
{"formula": "ZrMn5Al7", "space_group": "Cm", "property": "electric field gradients and quadrupole couplings", "method": {"name": "r²SCAN", "program": "dft", "known_error": "In our tests on 74 crystals, none a known magnet or with a U, 83 quadrupole couplings lay typically 10% from the measured ones, but small ones can be far off, and in four salts with nearly degenerate d orbitals Fe's Mössbauer splittings were mostly 1.6 to 3 times too large."}, "notes": ["The gradients are for atoms at rest. Vzz is the tensor's principal value of largest size. A coupling is the size of eQVzz/h, for the isotope's tabulated quadrupole moment Q (Stone, IAEA, INDC(NDS)-0833, 2021). A site's number counts its element's sites in the structure's order.", "The gradients are those of the magnetic state, whose order, uneven filling of the orbitals or slight distortion can give a site a gradient or an asymmetry that the structure's symmetry forbids. Where it makes a site's atoms differ, the largest is given. An NQR line leaves out the hyperfine field of that order, which would split it.", "The remaining notes are on the crystal's structure and ground state.", "A non-collinear magnetic order, of which none was calculated, may be lower.", "r²SCAN can give a metal moments that are too large, or that the real one lacks, and can choose the wrong order.", "r²SCAN's large moments on Mn made several metals' volumes over 5% too large in our tests."], "caution": "Some of these results are doubtful; see the notes after them.", "structure": {"cell": {"a": 10.091, "b": 8.669, "c": 5.135, "beta": 120.29}, "sites": [["Zr", "2a", 0, 0, 0], ["Mn", "2a", 0.2227, 0, 0.7179], ["Mn", "4b", 0.242, 0.2475, 0.5007], ["Mn", "4b", 0.2453, 0.254, 0.0032], ["Al", "2a", 0.33, 0, 0.3072], ["Al", "2a", 0.6508, 0, 0.6579], ["Al", "2a", 0.7694, 0, 0.277], ["Al", "4b", 0.4921, 0.158, 0.0032], ["Al", "4b", 0.4951, 0.2915, 0.5096]], "relaxed_in": "r²SCAN", "starting_structure": "a calculated one from the Alexandria database"}, "values": {"sites": {"Zr": {"Vzz_1e21_V_per_m2": 2.07, "asymmetry": 0.62, "isotope": "91Zr", "quadrupole_coupling_size_MHz": 8.82, "highest_NQR_line_MHz": 2.49}, "Mn1": {"Vzz_1e21_V_per_m2": 6.15, "asymmetry": 0.66, "isotope": "55Mn", "quadrupole_coupling_size_MHz": 49.1, "highest_NQR_line_MHz": 13.7}, "Mn2": {"Vzz_1e21_V_per_m2": -6.27, "asymmetry": 0.03, "isotope": "55Mn", "quadrupole_coupling_size_MHz": 50.1, "highest_NQR_line_MHz": 15.0}, "Mn3": {"Vzz_1e21_V_per_m2": -5.35, "asymmetry": 0.51, "isotope": "55Mn", "quadrupole_coupling_size_MHz": 42.7, "highest_NQR_line_MHz": 12.2}, "Al1": {"Vzz_1e21_V_per_m2": -1.8, "asymmetry": 0.48, "Vzz_axis": "along b", "isotope": "27Al", "quadrupole_coupling_size_MHz": 6.37, "highest_NQR_line_MHz": 1.83}, "Al2": {"Vzz_1e21_V_per_m2": -1.75, "asymmetry": 0.44, "Vzz_axis": "along b", "isotope": "27Al", "quadrupole_coupling_size_MHz": 6.21, "highest_NQR_line_MHz": 1.8}, "Al3": {"Vzz_1e21_V_per_m2": -3.49, "asymmetry": 0.74, "Vzz_axis": "along b", "isotope": "27Al", "quadrupole_coupling_size_MHz": 12.4, "highest_NQR_line_MHz": 3.42}, "Al4": {"Vzz_1e21_V_per_m2": -2.71, "asymmetry": 0.64, "Vzz_axis": "at 38° to its shortest bond (to Mn)", "isotope": "27Al", "quadrupole_coupling_size_MHz": 9.6, "highest_NQR_line_MHz": 2.69}, "Al5": {"Vzz_1e21_V_per_m2": -2.92, "asymmetry": 0.96, "Vzz_axis": "at 35° to its shortest bond (to Mn)", "isotope": "27Al", "quadrupole_coupling_size_MHz": 10.4, "highest_NQR_line_MHz": 2.76}}}, "ground_state": {"method": "r²SCAN", "program": "dft", "energy_above_hull_meV_per_atom": 87, "magnetic_order": "antiferromagnetic"}, "notes_on_the_results": {"notes": ["By Löwdin's projections, Al3's p orbital along the axis of Vzz holds 0.94 electrons, and the two across it 0.77 each on average; Al4's p orbital along the axis of Vzz holds 0.93 electrons, and the two across it 0.73 each on average; Al5's p orbital along the axis of Vzz holds 0.94 electrons, and the two across it 0.78 each on average. These counts move charge from anions to cations, so they compare only between sites with like neighbours, and to about 0.03 electron. In our tests such counts followed large changes of a gradient, but not always those of about 10%.", "At Zr, Mn1, Mn2 and Mn3, a coarser mesh of k-points may change the gradient by up to a quarter, or by 0.04 × 10²¹ V/m² where it is small.", "Where the asymmetry is near 1, Vzz's sign and axis say little.", "The remaining notes are on the crystal's structure and ground state.", "The crystal's relaxation began in space group Imm2 with 13 atoms in the primitive cell, and didn't keep that symmetry."]}, "run_times": {"this_property": ["r²SCAN single point with electric field gradients, 2 runs (26 atoms, spin-polarised): 58 s (128 k-points) and 3.6 min (240 k-points) on 16 vCPUs (AMD EPYC).", "r²SCAN single point (26 atoms, 288 k-points, spin-polarised): 2.3 min on 16 vCPUs (AMD EPYC).", "Together these used 1.8 vCPU-hours."]}}